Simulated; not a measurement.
{"formula": "SrCaAg2", "space_group": "P4/mmm", "property": "optical response and colour of a metal", "method": {"name": "r²SCAN", "program": "dft", "known_error": "In our tests on 21 metals, its reflectance near 633 nm missed the measured one by 4 percentage points in the median, but by 19 to 28 in copper, TiN and AuAl₂, and in an earlier test by 38 in VN."}, "notes": ["The spectrum is that of independent particles, without local fields or spin–orbit coupling. The free electrons' damping isn't calculated, but taken as 0.1 eV. The transitions between bands are smeared by 0.1 eV, and their lifetimes, which would smooth peaks and dips, are left out.", "A reflectance is a flat surface's at normal incidence, and the colour is that of its mirror reflection in daylight. They and ε are means over polarisations. The film is free-standing and has that mean ε, and the sunlight is AM1.5G. The sphere is far smaller than the wavelength, and a value for a range is a mean over photon energy. The dip is the lowest clear local minimum from 390 to 750 nm, and its place is only rough.", "r²SCAN puts the filled d bands of Ag too high, so any transitions from them begin too low, in a true metal by some tenths of an eV.", "The lowest plasmon is taken as the first energy at which ε₁ rises through zero with an ε₂ under 2, or under 5 if that zero is sharp. The strongest peak of energy loss can lie far higher."], "structure": {"cell": {"a": 3.815, "c": 7.501}, "sites": [["Sr", "1a", 0, 0, 0], ["Ca", "1b", 0, 0, 0.5], ["Ag", "2h", 0.5, 0.5, 0.2802]], "relaxed_in": "r²SCAN", "starting_structure": "a calculated one from the Alexandria database"}, "values": {"unscreened_plasma_energy_of_free_electrons_eV": 5.68, "polarisation_of_plasmon_and_onset": "none, as they are those of the mean ε", "lowest_plasmon_eV": 7.13, "interband_onset_eV": null, "reflectance_percent": {"450 nm": 52, "550 nm": 55, "633 nm": 45, "650 nm": 46}, "permittivity_at_633_nm": {"ε1": -1.6, "ε2": 8.8}, "dip_in_reflectance": {"wavelength_nm": 630, "reflectance_percent": 44}, "interband_ε2": {"0.5 eV": 20, "0.75 eV": 4.9, "1 eV": 3.5, "1.25 eV": 4.1, "1.5 eV": 5.7, "2 eV": 9.0, "3 eV": 4.9, "5 eV": 3.0}, "plasmonic_quality_−ε1/ε2_at_633_nm": 0.18, "colour_CIELAB": {"L*": 78, "a*": -8, "b*": 0, "C*": 8}, "sunlight_absorbed_by_an_opaque_piece_percent": 35, "daylight_through_a_10_nm_film_percent": 40, "width_of_hyperbolic_range_eV": 0.0, "absorption_of_a_small_sphere_in_water_um2_per_um3": {"400 to 700 nm": 37, "700 to 1350 nm": 11}, "mean_interband_ε2_from_800_to_2500_nm": 5.8}, "ground_state": {"method": "r²SCAN", "program": "dft", "energy_above_hull_meV_per_atom": 45, "magnetic_order": "none"}, "notes_on_the_results": {"notes": ["The mean ε₁ first rises through zero at 4.09 eV, but with an ε₂ of 2.2 that is too damped to count as a plasmon. With such a loss a zero counts only if its width is under a fifth of its energy, and this one's width is 1.16 eV. The lowest zero that is sharp, or has little loss, is the plasmon at 7.13 eV. By axis, the lowest plasmons are: 7.18 eV (a zero at 4.09 eV is too damped) across c and 4.09 eV along c.", "Up to 8 eV, the mean ε₂ of the transitions between bands has local peaks of 11 at 2.2 eV and 3.5 at 4.7 eV. It is already over 1 at 0.3 eV, the lowest energy that is looked at, so no onset is given. A clear window, in which it stays under 1 just above the plasmon, is looked for only where the plasmon lies under 5 eV.", "Between 0.5 and 5 eV, a small sphere of it in water absorbs with its most prominent peak at 3.68 eV, where its cross-section for each volume is 116 μm² per μm³ and ε is −2.6 + 2.6i for the polarisation that absorbs most. The sphere's plasmon needs ε₁ near −3.5 and a small ε₂.", "From 5.25 eV to 5.78 eV, ε₁ is negative for one polarisation and positive for another, and that is the widest of several such stretches. But to count as hyperbolic it has to be larger in size than ε₂ in both, and no such range is 0.05 eV wide. Within that stretch it comes nearest at 5.59 eV, where ε is 0.36 + 3.0i across c and −0.34 + 2.7i along c.", "The remaining notes are on the crystal's structure and ground state.", "Another structure of this formula, one from Alexandria in space group Amm2, lies 33 meV per atom below the crystal."]}, "run_times": {"this_property": ["r²SCAN single point with independent-particle optics (4 atoms, 512 k-points, 72 bands, k·p interpolation between the k-points): 64 s on 4 vCPUs (Intel Xeon)."]}}